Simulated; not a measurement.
{"formula": "V4C3", "space_group": "R-3m", "property": "electric field gradients and quadrupole couplings", "method": {"name": "r²SCAN", "program": "dft", "known_error": "In our tests on 74 crystals, 83 quadrupole couplings of various elements lay typically 10% from the measured ones, and within 25% four times in five, though small ones can be far off."}, "notes": ["The gradients are for atoms at rest. Vzz is the tensor's principal value of largest size. A coupling is the size of eQVzz/h, for the isotope's tabulated quadrupole moment Q (Stone, IAEA, INDC(NDS)-0833, 2021). A site's number counts its element's sites in the structure's order."], "caution": "Some of these results are doubtful; see the notes after them.", "values": {"sites": {"V1": {"Vzz_1e21_V_per_m2": -0.38, "asymmetry": 0.0, "Vzz_axis": "along c", "isotope": "51V", "quadrupole_coupling_size_MHz": 0.484, "highest_NQR_line_MHz": 0.104}, "V2": {"Vzz_1e21_V_per_m2": -0.82, "asymmetry": 0.0, "Vzz_axis": "along c", "isotope": "51V", "quadrupole_coupling_size_MHz": 1.04, "highest_NQR_line_MHz": 0.222}, "C1": {"Vzz_1e21_V_per_m2": -0.29, "asymmetry": 0.0}, "C2": {"Vzz_1e21_V_per_m2": 0.46, "asymmetry": 0.0}}}, "structure": {"cell": {"a": 2.91, "c": 28.016}, "sites": [["V", "6c", 0, 0, 0.1249], ["V", "6c", 0, 0, 0.3773], ["C", "3a", 0, 0, 0], ["C", "6c", 0, 0, 0.2458]], "relaxed_in": "r²SCAN", "starting_structure": "a calculated one from the Alexandria database"}, "ground_state": {"method": "r²SCAN", "program": "dft", "energy_above_hull_meV_per_atom": 95, "magnetic_order": "none"}, "notes_on_the_results": {"notes": ["By Löwdin's projections, V1's d orbitals hold 3.88 electrons, and dxy + dx²−y² − (dxz + dyz)/2 − dz² is −0.11, with z along the axis of Vzz; V2's d orbitals hold 3.79 electrons, and dxy + dx²−y² − (dxz + dyz)/2 − dz² is −0.02, with z along the axis of Vzz. These counts move charge from anions to cations, so they compare only between sites with like neighbours, and to about 0.03 electron. A positive imbalance makes Vzz more positive, but uneven p orbitals, which aren't counted, often outweigh it.", "At C1 and C2, a coarser mesh of k-points may change the gradient by up to a quarter, or by 0.04 × 10²¹ V/m² where it is small.", "The remaining notes are on the crystal's structure and ground state.", "Another structure of this formula, one from Alexandria in space group Cmmm, lies 31 meV per atom below the crystal."]}, "run_times": {"this_property": ["r²SCAN single point with electric field gradients (7 atoms, 5,488 k-points): 9 s on 16 vCPUs (AMD EPYC).", "r²SCAN single point with electric field gradients (7 atoms, 3,125 k-points): 14 s on 4 vCPUs (AMD EPYC).", "r²SCAN single point (7 atoms, 1,568 k-points): 12 s on 4 vCPUs (AMD EPYC).", "Together these used 4.1 vCPU-minutes."]}}